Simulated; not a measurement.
{"formula": "Ta2Nb4C3As3", "space_group": "C2/c", "property": "electric field gradients and quadrupole couplings", "method": {"name": "r²SCAN", "program": "dft", "known_error": "In our tests on 74 crystals, 83 quadrupole couplings of various elements lay typically 10% from the measured ones, and within 25% four times in five, though small ones can be far off."}, "notes": ["The gradients are for atoms at rest. Vzz is the tensor's principal value of largest size. A coupling is the size of eQVzz/h, for the isotope's tabulated quadrupole moment Q (Stone, IAEA, INDC(NDS)-0833, 2021). A site's number counts its element's sites in the structure's order.", "Spin–orbit coupling is left out, which can move the gradients at and beside Ta. In our tests it moved some heavy elements' by next to nothing, and Bi's in Bi₂Se₃ by over half."], "caution": "Some of these results are doubtful; see the notes after them.", "structure": {"cell": {"a": 10.027, "b": 5.79, "c": 12.307, "beta": 105.75}, "sites": [["Ta", "8f", 0.0539, 0.0852, 0.9062], ["Nb", "8f", 0.1148, 0.4203, 0.0942], ["Nb", "8f", 0.2168, 0.4143, 0.4058], ["C", "4c", 0.25, 0.25, 0], ["C", "8f", 0.081, 0.2433, 0.5], ["As", "4e", 0, 0.5836, 0.25], ["As", "8f", 0.1664, 0.0835, 0.2494]], "relaxed_in": "r²SCAN", "starting_structure": "a calculated one from the Open Quantum Materials Database"}, "values": {"sites": {"Ta": {"Vzz_1e21_V_per_m2": 4.1, "asymmetry": 0.25, "isotope": "181Ta", "quadrupole_coupling_size_MHz": 314, "highest_NQR_line_MHz": 66.9}, "Nb1": {"Vzz_1e21_V_per_m2": 1.35, "asymmetry": 0.29, "isotope": "93Nb", "quadrupole_coupling_size_MHz": 10.4, "highest_NQR_line_MHz": 1.72}, "Nb2": {"Vzz_1e21_V_per_m2": 1.33, "asymmetry": 0.28, "isotope": "93Nb", "quadrupole_coupling_size_MHz": 10.3, "highest_NQR_line_MHz": 1.7}, "C1": {"Vzz_1e21_V_per_m2": 0.32, "asymmetry": 0.73}, "C2": {"Vzz_1e21_V_per_m2": 0.26, "asymmetry": 0.2}, "As1": {"Vzz_1e21_V_per_m2": -3.59, "asymmetry": 0.18, "Vzz_axis": "at 46° to its shortest bond (to Nb)", "isotope": "75As", "quadrupole_coupling_size_MHz": 27.0, "highest_NQR_line_MHz": 13.6}, "As2": {"Vzz_1e21_V_per_m2": -3.63, "asymmetry": 0.15, "Vzz_axis": "at 46° to its shortest bond (to Nb)", "isotope": "75As", "quadrupole_coupling_size_MHz": 27.3, "highest_NQR_line_MHz": 13.7}}}, "ground_state": {"method": "r²SCAN", "program": "dft", "energy_above_hull_meV_per_atom": 23, "magnetic_order": "none"}, "notes_on_the_results": {"notes": ["By Löwdin's projections, As1's p orbital along the axis of Vzz holds 1.29 electrons, and the two across it 1.21 each on average; As2's p orbital along the axis of Vzz holds 1.29 electrons, and the two across it 1.21 each on average. These counts move charge from anions to cations, so they compare only between sites with like neighbours, and to about 0.03 electron. In our tests an imbalance of under 0.2 electron followed the gradient poorly.", "At Ta, Nb1, Nb2, C1 and C2, a coarser mesh of k-points may change the gradient by up to a quarter, or by 0.04 × 10²¹ V/m² where it is small."]}, "run_times": {"this_property": ["r²SCAN single point with electric field gradients, 2 runs (24 atoms): 36 s (288 k-points) and 91 s (605 k-points) on 16 vCPUs (Intel Xeon).", "r²SCAN single point (24 atoms, 288 k-points): 56 s on 16 vCPUs (Intel Xeon).", "Together these used 49 vCPU-minutes."]}}